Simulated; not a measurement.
{"formula": "NpGe2F8", "space_group": "C2/m", "property": "effective masses", "method": {"name": "r²SCAN+rVV10 without spin–orbit coupling or phonons, as the bare bands' conductivity masses, averaged over each edge's carriers at 300 K", "program": "The DFT code and BoltzTraP2 26.3.1"}, "notes": ["A carrier's mass is the harmonic mean over directions.", "The distance to the next band is the least at one k-point, among the states within 0.1 eV of the edge.", "A density-of-states mass is that of one band with both spins which would hold as many carriers.", "The moments are held in their order, which a real crystal may have lost at 300 K. Another order, even of nearly the same energy, can halve or double a heavy mass.", "Values are capped at 50 mₑ. A heavier mass is only rough, and the interpolation's noise can make it far too light.", "In reality an actinide's 5f bands are much changed by spin–orbit coupling and by correlation, which are left out, so the figures for any edge that is made of them are only a rough guide.", "Coordinates of k are in the reciprocal axes of the conventional cell.", "The remaining notes are on the crystal's structure and ground state.", "A partly filled 5f shell has several states in r²SCAN, and a calculation can end in one that is up to 0.1 eV per atom above the lowest, with another gap and another ranking of the magnetic orders.", "The ground state's moments on neptunium are the spins alone, without the orbital moments that spin–orbit coupling brings. The real moments on neptunium, and their order, may be quite different, or they may vanish.", "r²SCAN puts the filled 5f levels of neptunium too high and the empty ones too low, so the real gap may be much wider than r²SCAN's, as it was by 1.5 to 2 eV in our tests of three dioxides.", "r²SCAN+rVV10 can choose the wrong magnetic order, or give one to a crystal that really has none."], "caution": "Some of these results are doubtful; see the notes after them.", "structure": {"cell": {"a": 13.361, "b": 5.021, "c": 4.767, "beta": 98.35}, "sites": [["Np", "2a", 0, 0, 0], ["Ge", "4i", 0.3348, 0, 0.4088], ["F", "4i", 0.1441, 0, 0.8739], ["F", "4i", 0.4207, 0, 0.1396], ["F", "8j", 0.083, 0.2472, 0.3686]], "relaxed_in": "r²SCAN+rVV10", "starting_structure": "a calculated one from the Alexandria database"}, "values": {"electron_mass_mₑ": 30, "electron_masses_by_direction_mₑ": {"at 27° from the normal to the ab plane": 18, "along b": 41, "at 9° from [10−1]": 50}, "electron_density_of_states_mass_mₑ": 13, "effective_density_of_conduction_states_at_300_K_per_cm3": 1.2e+21, "conduction_bottom_at": "near k = (0.98, 0.36, −0.5)", "distance_to_the_next_conduction_band_of_its_spin_eV": 0.19, "distance_to_the_conduction_bottom_of_the_other_spin_eV": 0.71, "hole_mass_mₑ": 25, "hole_masses_by_direction_mₑ": {"at 13° from [10−1]": 15, "along b": 22, "at 32° from the normal to the ab plane": "over 50"}, "hole_density_of_states_mass_mₑ": 13, "effective_density_of_valence_states_at_300_K_per_cm3": 1.2e+21, "valence_top_at": "near k = (0, 0.3, 0.5)", "distance_to_the_next_valence_band_of_its_spin_eV": 0.05, "distance_to_the_valence_top_of_the_other_spin_eV": 0.18}, "ground_state": {"method": "r²SCAN+rVV10", "program": "dft", "energy_above_hull_meV_per_atom": 87, "magnetic_order": "ferromagnetic", "kind_of_order_is_decided_in_this_method": false}, "notes_on_the_results": {"notes": ["Holes, whose edge lies at a point near k = (0, 0.3, 0.5): 14.8 mₑ at 13° from [10−1], 22.2 along b and 130 at 32° from the normal to the ab plane, with a harmonic mean of 24.9. Their density-of-states mass, that of one band with both spins which would hold as many carriers as all their valleys do, is 13.1 mₑ. At the edge's own wavevector, the next band of its spin lies 0.14 eV lower. Among the states within 0.1 eV of the edge, that vertical distance falls to about 0.05 eV. The other spin's edge lies about 0.18 eV lower.", "HSE06 puts the valence top at Γ, so the holes' masses may differ from these.", "The gap of these bands, 1.52 eV, is well under HSE06's, 2.98, so their edges may be other states than the real ones, or have other shapes.", "The remaining notes are on the crystal's structure and ground state.", "The crystal's relaxation moved far from the starting structure.", "The magnetic order is undecided, since the lowest states are too close to rank with confidence.", "The gap depends on the order: in r²SCAN+rVV10 and on the same k-points, another state, with opposed spins and no net moment, has a gap that is 0.07 eV wider."], "on_the_method": {"known_error": "We have no test on magnets or on bands as narrow as its electrons' and holes', whose masses depend strongly on the functional, and whose real carriers often hop as small polarons."}}, "run_times": {"this_property": ["r²SCAN+rVV10 single point with band energies, 5 runs (11 atoms, 240 k-points, spin-polarised): from 45 s (bands at 110 k-points) to 75 s (bands at 320 k-points) on 16 vCPUs, summing to 5.0 min.", "BoltzTraP2, band interpolation and Boltzmann transport (11 atoms, 7 bands, 292 irreducible k-points): 6 s on 4 vCPUs (Intel Xeon).", "Together these used 80 vCPU-minutes."]}}